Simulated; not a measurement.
{"formula": "Sr2Bi4Ti5O18", "space_group": "P1", "property": "electric field gradients and quadrupole couplings", "method": {"name": "r²SCAN", "program": "dft", "known_error": "In our tests on 74 crystals, 83 quadrupole couplings of various elements lay typically 10% from the measured ones, and within 25% four times in five, though small ones can be far off."}, "notes": ["The gradients are for atoms at rest. Vzz is the tensor's principal value of largest size. A coupling is the size of eQVzz/h, for the isotope's tabulated quadrupole moment Q (Stone, IAEA, INDC(NDS)-0833, 2021, and for Bi arXiv:2503.19488). A site's number counts its element's sites in the structure's order. The gradients are calculated with harder PAW data than usual, which can change the gradients at elements other than Bi by about a tenth.", "Spin–orbit coupling is left out, which can move the gradients at and beside Bi. In our tests it moved some heavy elements' by next to nothing, and Bi's in Bi₂Se₃ by over half."], "caution": "Some of these results are doubtful; see the notes after them.", "values": {"sites": {"Sr1": {"Vzz_1e21_V_per_m2": 1.99, "asymmetry": 0.7, "isotope": "87Sr", "quadrupole_coupling_size_MHz": 14.7, "highest_NQR_line_MHz": 2.35}, "Sr2": {"Vzz_1e21_V_per_m2": 1.76, "asymmetry": 0.16, "isotope": "87Sr", "quadrupole_coupling_size_MHz": 13.0, "highest_NQR_line_MHz": 2.16}, "Sr3": {"Vzz_1e21_V_per_m2": -2.76, "asymmetry": 0.63, "isotope": "87Sr", "quadrupole_coupling_size_MHz": 20.3, "highest_NQR_line_MHz": 3.28}, "Sr4": {"Vzz_1e21_V_per_m2": -1.68, "asymmetry": 0.92, "isotope": "87Sr", "quadrupole_coupling_size_MHz": 12.4, "highest_NQR_line_MHz": 1.92}, "Bi1": {"Vzz_1e21_V_per_m2": -32.0, "asymmetry": 0.35, "Vzz_axis": "at 20° to its shortest bond (to O)", "isotope": "209Bi", "quadrupole_coupling_size_MHz": 327, "highest_NQR_line_MHz": 54.0}, "Bi2": {"Vzz_1e21_V_per_m2": -36.9, "asymmetry": 0.56, "Vzz_axis": "at 41° to its shortest bond (to O)", "isotope": "209Bi", "quadrupole_coupling_size_MHz": 377, "highest_NQR_line_MHz": 61.1}, "Bi3": {"Vzz_1e21_V_per_m2": -43.9, "asymmetry": 0.48, "Vzz_axis": "at 20° to its shortest bond (to O)", "isotope": "209Bi", "quadrupole_coupling_size_MHz": 448, "highest_NQR_line_MHz": 73.2}, "Bi4": {"Vzz_1e21_V_per_m2": -43.4, "asymmetry": 0.46, "Vzz_axis": "at 30° to its shortest bond (to O)", "isotope": "209Bi", "quadrupole_coupling_size_MHz": 442, "highest_NQR_line_MHz": 72.5}, "Bi5": {"Vzz_1e21_V_per_m2": -29.8, "asymmetry": 0.21, "Vzz_axis": "at 25° to its shortest bond (to O)", "isotope": "209Bi", "quadrupole_coupling_size_MHz": 304, "highest_NQR_line_MHz": 50.5}, "Bi6": {"Vzz_1e21_V_per_m2": -32.7, "asymmetry": 0.59, "Vzz_axis": "towards a neighbouring O", "isotope": "209Bi", "quadrupole_coupling_size_MHz": 334, "highest_NQR_line_MHz": 54.0}, "Bi7": {"Vzz_1e21_V_per_m2": -42.0, "asymmetry": 0.36, "Vzz_axis": "at 13° to its shortest bond (to O)", "isotope": "209Bi", "quadrupole_coupling_size_MHz": 429, "highest_NQR_line_MHz": 70.7}, "Bi8": {"Vzz_1e21_V_per_m2": -44.1, "asymmetry": 0.36, "Vzz_axis": "at 20° to its shortest bond (to O)", "isotope": "209Bi", "quadrupole_coupling_size_MHz": 450, "highest_NQR_line_MHz": 74.2}, "Ti1": {"Vzz_1e21_V_per_m2": -1.57, "asymmetry": 0.53, "isotope": "49Ti", "quadrupole_coupling_size_MHz": 9.38, "highest_NQR_line_MHz": 1.95}, "Ti2": {"Vzz_1e21_V_per_m2": 1.13, "asymmetry": 0.63, "isotope": "49Ti", "quadrupole_coupling_size_MHz": 6.73, "highest_NQR_line_MHz": 1.38}, "Ti3": {"Vzz_1e21_V_per_m2": 2.12, "asymmetry": 0.69, "isotope": "49Ti", "quadrupole_coupling_size_MHz": 12.6, "highest_NQR_line_MHz": 2.57}, "Ti4": {"Vzz_1e21_V_per_m2": 2.04, "asymmetry": 0.5, "isotope": "49Ti", "quadrupole_coupling_size_MHz": 12.2, "highest_NQR_line_MHz": 2.54}, "Ti5": {"Vzz_1e21_V_per_m2": -1.5, "asymmetry": 0.39, "isotope": "49Ti", "quadrupole_coupling_size_MHz": 8.99, "highest_NQR_line_MHz": 1.89}, "Ti6": {"Vzz_1e21_V_per_m2": 3.08, "asymmetry": 0.72, "isotope": "49Ti", "quadrupole_coupling_size_MHz": 18.4, "highest_NQR_line_MHz": 3.73}, "Ti7": {"Vzz_1e21_V_per_m2": -1.93, "asymmetry": 0.77, "isotope": "49Ti", "quadrupole_coupling_size_MHz": 11.5, "highest_NQR_line_MHz": 2.31}, "Ti8": {"Vzz_1e21_V_per_m2": 2.98, "asymmetry": 0.79, "isotope": "49Ti", "quadrupole_coupling_size_MHz": 17.8, "highest_NQR_line_MHz": 3.55}, "Ti9": {"Vzz_1e21_V_per_m2": -1.5, "asymmetry": 0.5, "isotope": "49Ti", "quadrupole_coupling_size_MHz": 8.93, "highest_NQR_line_MHz": 1.86}, "Ti10": {"Vzz_1e21_V_per_m2": 2.33, "asymmetry": 0.63, "isotope": "49Ti", "quadrupole_coupling_size_MHz": 13.9, "highest_NQR_line_MHz": 2.86}, "O1": {"Vzz_1e21_V_per_m2": -3.91, "asymmetry": 0.8, "isotope": "17O", "quadrupole_coupling_size_MHz": 2.42, "highest_NQR_line_MHz": 0.662}, "O2": {"Vzz_1e21_V_per_m2": -2.26, "asymmetry": 0.72, "isotope": "17O", "quadrupole_coupling_size_MHz": 1.4, "highest_NQR_line_MHz": 0.387}, "O3": {"Vzz_1e21_V_per_m2": 3.2, "asymmetry": 0.62, "isotope": "17O", "quadrupole_coupling_size_MHz": 1.98, "highest_NQR_line_MHz": 0.559}, "O4": {"Vzz_1e21_V_per_m2": -4.11, "asymmetry": 0.53, "isotope": "17O", "quadrupole_coupling_size_MHz": 2.54, "highest_NQR_line_MHz": 0.727}, "O5": {"Vzz_1e21_V_per_m2": 0.94, "asymmetry": 0.11, "isotope": "17O", "quadrupole_coupling_size_MHz": 0.581, "highest_NQR_line_MHz": 0.174}, "O6": {"Vzz_1e21_V_per_m2": -3.07, "asymmetry": 0.17, "isotope": "17O", "quadrupole_coupling_size_MHz": 1.9, "highest_NQR_line_MHz": 0.567}, "O7": {"Vzz_1e21_V_per_m2": -3.83, "asymmetry": 0.07, "isotope": "17O", "quadrupole_coupling_size_MHz": 2.37, "highest_NQR_line_MHz": 0.71}, "O8": {"Vzz_1e21_V_per_m2": -1.24, "asymmetry": 0.52, "isotope": "17O", "quadrupole_coupling_size_MHz": 0.77, "highest_NQR_line_MHz": 0.22}, "O9": {"Vzz_1e21_V_per_m2": 1.62, "asymmetry": 0.4, "isotope": "17O", "quadrupole_coupling_size_MHz": 1.0, "highest_NQR_line_MHz": 0.291}, "O10": {"Vzz_1e21_V_per_m2": -4.13, "asymmetry": 0.65, "isotope": "17O", "quadrupole_coupling_size_MHz": 2.56, "highest_NQR_line_MHz": 0.717}, "O11": {"Vzz_1e21_V_per_m2": -3.64, "asymmetry": 0.96, "isotope": "17O", "quadrupole_coupling_size_MHz": 2.25, "highest_NQR_line_MHz": 0.6}, "O12": {"Vzz_1e21_V_per_m2": -3.02, "asymmetry": 0.41, "isotope": "17O", "quadrupole_coupling_size_MHz": 1.87, "highest_NQR_line_MHz": 0.544}, "O13": {"Vzz_1e21_V_per_m2": -2.56, "asymmetry": 0.19, "isotope": "17O", "quadrupole_coupling_size_MHz": 1.58, "highest_NQR_line_MHz": 0.471}, "O14": {"Vzz_1e21_V_per_m2": 1.25, "asymmetry": 0.32, "isotope": "17O", "quadrupole_coupling_size_MHz": 0.776, "highest_NQR_line_MHz": 0.228}, "O15": {"Vzz_1e21_V_per_m2": -1.2, "asymmetry": 0.84, "isotope": "17O", "quadrupole_coupling_size_MHz": 0.741, "highest_NQR_line_MHz": 0.201}, "O16": {"Vzz_1e21_V_per_m2": -2.93, "asymmetry": 0.75, "isotope": "17O", "quadrupole_coupling_size_MHz": 1.81, "highest_NQR_line_MHz": 0.499}, "O17": {"Vzz_1e21_V_per_m2": 2.95, "asymmetry": 0.5, "isotope": "17O", "quadrupole_coupling_size_MHz": 1.83, "highest_NQR_line_MHz": 0.525}, "O18": {"Vzz_1e21_V_per_m2": -2.27, "asymmetry": 0.29, "isotope": "17O", "quadrupole_coupling_size_MHz": 1.41, "highest_NQR_line_MHz": 0.416}, "O19": {"Vzz_1e21_V_per_m2": 2.16, "asymmetry": 0.37, "isotope": "17O", "quadrupole_coupling_size_MHz": 1.34, "highest_NQR_line_MHz": 0.391}, "O20": {"Vzz_1e21_V_per_m2": 2.35, "asymmetry": 0.34, "isotope": "17O", "quadrupole_coupling_size_MHz": 1.45, "highest_NQR_line_MHz": 0.427}, "O21": {"Vzz_1e21_V_per_m2": -2.51, "asymmetry": 0.94, "isotope": "17O", "quadrupole_coupling_size_MHz": 1.56, "highest_NQR_line_MHz": 0.415}, "O22": {"Vzz_1e21_V_per_m2": -2.32, "asymmetry": 0.53, "isotope": "17O", "quadrupole_coupling_size_MHz": 1.44, "highest_NQR_line_MHz": 0.41}, "O23": {"Vzz_1e21_V_per_m2": -2.34, "asymmetry": 0.26, "isotope": "17O", "quadrupole_coupling_size_MHz": 1.45, "highest_NQR_line_MHz": 0.428}, "O24": {"Vzz_1e21_V_per_m2": -4.68, "asymmetry": 0.5, "isotope": "17O", "quadrupole_coupling_size_MHz": 2.9, "highest_NQR_line_MHz": 0.832}, "O25": {"Vzz_1e21_V_per_m2": -1.66, "asymmetry": 0.58, "isotope": "17O", "quadrupole_coupling_size_MHz": 1.03, "highest_NQR_line_MHz": 0.292}, "O26": {"Vzz_1e21_V_per_m2": -2.3, "asymmetry": 0.38, "isotope": "17O", "quadrupole_coupling_size_MHz": 1.42, "highest_NQR_line_MHz": 0.416}, "O27": {"Vzz_1e21_V_per_m2": -3.53, "asymmetry": 0.85, "isotope": "17O", "quadrupole_coupling_size_MHz": 2.19, "highest_NQR_line_MHz": 0.593}, "O28": {"Vzz_1e21_V_per_m2": -1.21, "asymmetry": 0.13, "isotope": "17O", "quadrupole_coupling_size_MHz": 0.748, "highest_NQR_line_MHz": 0.224}, "O29": {"Vzz_1e21_V_per_m2": 2.82, "asymmetry": 0.86, "isotope": "17O", "quadrupole_coupling_size_MHz": 1.74, "highest_NQR_line_MHz": 0.472}, "O30": {"Vzz_1e21_V_per_m2": -3.68, "asymmetry": 0.12, "isotope": "17O", "quadrupole_coupling_size_MHz": 2.28, "highest_NQR_line_MHz": 0.681}, "O31": {"Vzz_1e21_V_per_m2": -2.83, "asymmetry": 0.4, "isotope": "17O", "quadrupole_coupling_size_MHz": 1.75, "highest_NQR_line_MHz": 0.51}, "O32": {"Vzz_1e21_V_per_m2": 1.83, "asymmetry": 0.73, "isotope": "17O", "quadrupole_coupling_size_MHz": 1.13, "highest_NQR_line_MHz": 0.313}, "O33": {"Vzz_1e21_V_per_m2": -2.01, "asymmetry": 0.64, "isotope": "17O", "quadrupole_coupling_size_MHz": 1.24, "highest_NQR_line_MHz": 0.35}, "O34": {"Vzz_1e21_V_per_m2": -2.55, "asymmetry": 0.86, "isotope": "17O", "quadrupole_coupling_size_MHz": 1.58, "highest_NQR_line_MHz": 0.427}, "O35": {"Vzz_1e21_V_per_m2": 2.02, "asymmetry": 0.33, "isotope": "17O", "quadrupole_coupling_size_MHz": 1.25, "highest_NQR_line_MHz": 0.367}, "O36": {"Vzz_1e21_V_per_m2": 2.56, "asymmetry": 0.32, "isotope": "17O", "quadrupole_coupling_size_MHz": 1.58, "highest_NQR_line_MHz": 0.466}}}, "structure": {"cell": {"a": 5.473, "b": 5.495, "c": 24.635, "alpha": 96.37, "beta": 90.17, "gamma": 90.63}, "sites": [["Sr", "1a", 0, 0, 0], ["Sr", "1a", -0.0022, 0.1676, 0.3319], ["Sr", "1a", 0.4901, 0.67, 0.3325], ["Sr", "1a", 0.4995, 0.5877, 0.1707], ["Bi", "1a", 0.003, 0.2017, 0.5015], ["Bi", "1a", 0.0184, 0.0428, 0.1633], ["Bi", "1a", 0.0296, 0.8228, 0.7981], ["Bi", "1a", 0.4892, 0.3257, 0.7971], ["Bi", "1a", 0.4978, 0.7007, 0.5015], ["Bi", "1a", 0.5263, 0.4701, 0.9849], ["Bi", "1a", 0.53, 0.7651, 0.6938], ["Bi", "1a", 0.9822, 0.2663, 0.6946], ["Ti", "1a", -0.0025, 0.5399, 0.0857], ["Ti", "1a", 0.01, 0.4591, 0.9124], ["Ti", "1a", 0.4927, 0.9469, 0.9124], ["Ti", "1a", 0.4966, 0.1304, 0.252], ["Ti", "1a", 0.4965, 0.2076, 0.4119], ["Ti", "1a", 0.4989, 0.2897, 0.5828], ["Ti", "1a", 0.5039, 0.0561, 0.086], ["Ti", "1a", 1.0023, 0.7911, 0.583], ["Ti", "1a", 0.9972, 0.7072, 0.4124], ["Ti", "1a", 0.994, 0.6281, 0.2533], ["O", "1a", 0.029, 0.6455, 0.1737], ["O", "1a", 0.0345, 0.4363, 0.8415], ["O", "1a", 0.0505, 0.7975, 0.4928], ["O", "1a", 0.1971, 0.857, 0.0877], ["O", "1a", 0.2189, 0.4613, 0.4059], ["O", "1a", 0.2073, 0.0982, 0.5789], ["O", "1a", 0.2504, 0.2252, 0.9316], ["O", "1a", 0.2305, 0.3968, 0.2589], ["O", "1a", 0.2504, 0.8963, 0.2623], ["O", "1a", 0.2419, 0.079, 0.7469], ["O", "1a", 0.2654, 0.5768, 0.7473], ["O", "1a", 0.2468, 0.7197, 0.9335], ["O", "1a", 0.2818, 0.5969, 0.5786], ["O", "1a", 0.2632, 0.9614, 0.4049], ["O", "1a", 0.2632, 0.3444, 0.0897], ["O", "1a", 0.432, 0.0948, 0.1738], ["O", "1a", 0.4336, 0.2928, 0.4928], ["O", "1a", 0.4596, 0.9207, 0.8414], ["O", "1a", 0.5231, 0.0455, 0.0121], ["O", "1a", 0.5328, 0.1997, 0.3342], ["O", "1a", 0.5598, 0.3459, 0.6541], ["O", "1a", 0.7123, 0.5211, 0.4226], ["O", "1a", 0.7192, 0.8069, 0.0984], ["O", "1a", 0.7366, 0.2251, 0.9251], ["O", "1a", 0.7261, 0.4111, 0.2469], ["O", "1a", 0.7264, 0.0378, 0.5612], ["O", "1a", 0.742, 0.081, 0.7477], ["O", "1a", 0.75, 0.9104, 0.2481], ["O", "1a", 0.7637, 0.5788, 0.7476], ["O", "1a", 0.7393, 0.7111, 0.927], ["O", "1a", 0.7618, 0.5391, 0.5603], ["O", "1a", 0.7627, 0.3, 0.1026], ["O", "1a", 0.7713, 0.0196, 0.4209], ["O", "1a", 0.9386, 0.8423, 0.6544], ["O", "1a", 0.9482, 0.5023, 0.0118], ["O", "1a", 0.9503, 0.6891, 0.3338]], "relaxed_in": "r²SCAN", "starting_structure": "a calculated one from the Materials Project"}, "ground_state": {"method": "r²SCAN", "program": "dft", "energy_above_hull_meV_per_atom": 3, "magnetic_order": "none"}, "notes_on_the_results": {"notes": ["By Löwdin's projections, Bi3's p orbital along the axis of Vzz holds 0.62 electrons, and the two across it 0.51 each on average; Bi4's p orbital along the axis of Vzz holds 0.62 electrons, and the two across it 0.50 each on average; Bi8's p orbital along the axis of Vzz holds 0.61 electrons, and the two across it 0.50 each on average. These counts move charge from anions to cations, so they compare only between sites with like neighbours, and to about 0.03 electron. In our tests an imbalance of under 0.2 electron followed the gradient poorly.", "Where the asymmetry is near 1, Vzz's sign and axis say little.", "The remaining notes are on the crystal's structure and ground state.", "The crystal's relaxation moved far from the starting structure.", "Without spin–orbit coupling, a wide gap in r²SCAN of an oxide of Bi is typically within about 10% of the measured edge of absorption."]}, "run_times": {"this_property": ["r²SCAN single point with electric field gradients (58 atoms, 60 k-points, 800 eV cutoff): 3.9 min on 16 vCPUs (AMD EPYC).", "r²SCAN single point (58 atoms, 60 k-points): 1.9 min on 16 vCPUs (AMD EPYC).", "Together these used 93 vCPU-minutes."]}}